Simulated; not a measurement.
{"formula": "Rb4K3O2I3", "space_group": "Immm", "property": "refractive index and optical absorption", "method": {"name": "r²SCAN+rVV10 by independent particles, moved to HSE06's gap, without excitons, local fields, phonons or spin–orbit coupling", "program": "dft", "known_error": "In our tests on 54 crystals with direct gaps over 1.2 eV, it missed the refractive index measured below the gap by 3% on average, while Abbe numbers were about a quarter too high, and absorption near the edge was often only half the measured."}, "notes": ["If p, d or f levels of I form a band edge, spin–orbit coupling mixes them, which can brighten a weak or forbidden transition, though not one that parity forbids, and can shrink the spread between polarisations.", "The onsets share the error of HSE06's gap. In our tests on 150 semiconductors to which it gave 1 to 4 eV, HSE06 missed the measured gap by 0.3 eV on average, and was up to about 1 eV too narrow in ionic ones.", "The remaining notes are on the crystal's structure and ground state.", "The gap in r²SCAN+rVV10 is typically 20 to 30% too narrow, by our tests."], "caution": "Some of these results are doubtful; see the notes after them.", "structure": {"cell": {"a": 5.275, "b": 5.501, "c": 28.587}, "sites": [["Rb", "4i", 0, 0, 0.1862], ["Rb", "4j", 0.5, 0, 0.408], ["K", "2a", 0, 0, 0], ["K", "4j", 0.5, 0, 0.0923], ["O", "4i", 0, 0, 0.0925], ["I", "2c", 0.5, 0.5, 0], ["I", "4i", 0, 0, 0.3169]], "relaxed_in": "r²SCAN+rVV10", "starting_structure": "a calculated one from the Alexandria database"}, "values": {"refractive_index_at_long_wavelengths": 1.71, "electronic_permittivity": 2.94, "refractive_index_at_589_nm": 1.79, "refractive_index_at_589_nm_by_polarisation": {"along a": 1.76, "along b": 1.81, "along c": 1.79}, "birefringence_at_long_wavelengths": 0.025, "birefringence_at_589_nm": 0.053, "abbe_number": null, "onset_of_direct_absorption_at_1_per_μm_eV": 2.43, "onset_above_band_gap_eV": 0.35, "onset_of_direct_absorption_at_10_per_μm_eV": 4.92, "direct_absorption_at_589_nm_per_μm": 0.19, "efficiency_of_an_ideal_solar_cell_0.5_μm_thick_by_direct_absorption_percent": 12.6}, "ground_state": {"method": "r²SCAN+rVV10", "program": "dft", "energy_above_hull_meV_per_atom": 9, "magnetic_order": "none"}, "notes_on_the_results": {"notes": ["Every transition is moved up by 0.81 eV, which makes the least direct gap 2.07 eV, as in HSE06. That is also its band gap.", "The transition across r²SCAN+rVV10's least direct gap, at Γ, is weak: its Kane energy 2|p|²/m is 0.16 eV, as a mean over polarisations (0.00 along a, 0.49 along b and 0.00 along c). No transition at that point up to 3.0 eV higher has a mean Kane energy of 1 eV.", "Direct absorption that is under 1 per μm, but can still matter in a thick piece, begins at the least direct gap of 2.07 eV.", "Some polarisation reaches 1 per μm at 2.17 eV, and at 2.45 eV all of them do, a spread of 0.28 eV. By axis, it is first reached at 2.41 eV along a, 2.17 eV along b and 2.45 eV along c.", "Up to 9 eV, the mean ε₂, smoothed by 0.1 eV, has peaks of 4.9 at 7.4 eV and 4.2 at 8.5 eV.", "Light of 589 nm lies above the direct gap, so the index there is the real part of a complex one, which we haven't tested and which can change fast with the wavelength. The mean index rises by 0.0374 from 656 to 486 nm, for an Abbe number of 21.0, which doesn't count, since the crystal absorbs at or near those wavelengths.", "Sunlight (AM1.5G) offers 13.0 mA/cm² above the band gap of 2.07 eV, of which a film 500 nm thick on a mirror, with no reflection at its front, absorbs 7.8. With only the radiative loss of a perfect absorber with that gap, a film's efficiency would be 12.6%."]}, "run_times": {"this_property": ["HSE06 single point with band energies (12 atoms, 35 k-points, bands at 3 k-points): 31 s on 16 vCPUs (Intel Xeon).", "r²SCAN+rVV10 single point with independent-particle optics (12 atoms, 48 k-points, 24-point k-mesh for the optics, 134 bands, k·p interpolation between the k-points): 72 s on 4 vCPUs (Intel Xeon).", "r²SCAN+rVV10 single point with independent-particle optics (12 atoms, 48 k-points, 1 k-point for the optics, 21 empty bands): 34 s on 4 vCPUs (AMD EPYC).", "Together these used 15 vCPU-minutes."]}}